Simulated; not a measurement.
{"step": "Al(CH3)2F* → Al(CH3)2* + F*", "face": "Al₃Ti(110)", "about": "Part of a network of reactions for the thermal atomic layer deposition of Al3Ti on itself. The slab was cut from the crystal at rev-vdW-DF2's lattice (a = 3.833, c = 8.610 Å), and is 8.1 Å thick, with its lowest 57% of atoms held and Al outermost. In rev-vdW-DF2 it had the lowest surface energy of 23 endings of 9 low-index faces that aren't polar, each in its smallest cell, at chemical potentials midway between those of the film's equilibria with its two neighbouring solids. In rev-vdW-DF2's tests of this slab with Cl, CO and an adatom, a finer k-mesh than the energies' moved an energy of adsorption by up to 0.03 eV (1.9%), a wider cell (where the site was the same) by 0.007 eV (0.5%), and more held layers by 0.07 eV (4.5%), where the percentages are of those energies' mean size.", "method": "Plane-wave PAW DFT in our DFT code. rev-vdW-DF2 made the structures and vibrations, from starts that learned potentials proposed, and r²SCAN+rVV10, optB88-vdW and RPBE are single points on those structures. optB88-vdW is close kin to rev-vdW-DF2, so their agreement shows little, and RPBE has no dispersion, so it binds large fragments too weakly. A star marks what is adsorbed. Each fragment is alone in its cell on a clean face, where a film that grows is crowded and rough. Energies are electronic, with no zero-point energy unless they say so. The slab is Al66Ti18, with its lowest 48 atoms held, in a cell of 1.40 nm² by 25 Å, with a dipole correction. Its k-mesh is 2×2 shifted for structures and 3×3 shifted for energies, which are extrapolated from a Gaussian smearing of 0.2 eV. Each energy had a search for lower electronic states. rev-vdW-DF2's also tested for a magnet, and the other methods have spin only where it found one. Wavenumbers are with the slab held still, so by the reduced mass the stretch of a bond to one of its atoms is too low, by up to about half where that atom is much the lighter. Reactants and products are each at their lowest found, and apart, from runs that aren't among those timed here. Free molecules and solids were relaxed in rev-vdW-DF2 too, in cells and meshes of their own, and each method has one cutoff for them and the slab. Atoms count as bonded within 1.22 times the sum of their covalent radii plus 0.1 Å, and hollows of different stacking aren't told apart.", "search": "The learned potential PET-MAD began 18 scans and 40 guesses with the bonds half made, and refined the lowest, which it also tried at 24 other places. Another learned potential climbed from 32 copies of the lowest tops. DFT tried 5 of the lowest paths, and a lower one may exist. Moves between sites and conformers are taken to be faster than the step. One calculator jumped between all these structures, which is the likely cause of any warning on its trajectory's energy.", "known_errors": ["Against 15 barriers of small molecules on Ru, Rh, Ir and NiAl, derived from measurements (three are those of functionals that match molecular beams, one of them RPBE), the mean absolute error was 0.41 eV (46% of the mean size) in rev-vdW-DF2, 0.50 (55%) in r²SCAN+rVV10, 0.35 (39%) in optB88-vdW and 0.16 (18%) in RPBE. On average rev-vdW-DF2 put the 7 from the gas 0.56 eV (77%) too low, the 5 splittings on the surface 0.29 eV (31%) too low and the 3 recombinations 0.28 eV (22%) too high. In rev-vdW-DF2, 29 differences between them of over 0.2 eV (0.87 on average) were 58% off, and 86% had the right sign. So rev-vdW-DF2 missed our pass mark (0.2 eV and 25%, with differences under 50% off and 85% right in sign). RPBE met it. Trends between faces are barely tested. No measured case had a halogen, a precursor or a large ligand, or was on Mo or a silicide.", "In all 26 whole reactions that were checked against tabulated enthalpies (of metal halides, carbonyls and RuO₄), all four methods put the way from the gaseous precursor to the film too far uphill, by a mean 1.6 to 1.9 eV a molecule (47% to 57% of the mean size). Their spread doesn't show this error, and how it's shared among the steps is unknown.", "A random 162 steps were searched again on PET-MAD alone, about three times as hard and from another seed. In rev-vdW-DF2 its top was over 0.1 eV lower (about 14% of a typical barrier) in 24, and that much higher in 11. Only 10 of the lower ones were converged saddles that lead to the products, and those were at most 0.5 eV lower.", "As a test of the program alone, VASP made r²SCAN+rVV10 single points on the same structures for 1099 steps of smaller fragments without spin. Its barriers differed from our DFT code's by a mean 0.004 eV (0.6% of their mean size), and by at most 0.03."], "outcome": "The top is a saddle that was converged on DFT's forces, with a negative curvature along its mode. DFT relaxations from its two sides gave the structures before and after it. Those could stop at 0.05 eV/Å, so either may be a shelf and no true minimum. The Al–F distance is already 2.70 Å in the minimum before this saddle, which is past what counts as a bond. DFT also followed that first stretch, and its top lies 0.09 eV lower in rev-vdW-DF2.", "top_above_the_reactants_eV": {"rev-vdW-DF2": 0.63, "r²SCAN+rVV10": 0.73, "optB88-vdW": 0.63, "RPBE": 0.62, "range": "0.11 eV, 17% of their mean size (0.10 eV without RPBE)"}, "top_above_the_free_molecule_eV": {"rev-vdW-DF2": -0.7, "r²SCAN+rVV10": -0.82, "optB88-vdW": -0.69, "RPBE": 0.05, "range": "0.87 eV, 154% of their mean size (0.13 eV without RPBE)", "signs": "differ, but only by RPBE's"}, "reaction_energy_eV": {"rev-vdW-DF2": 0.39, "r²SCAN+rVV10": 0.47, "optB88-vdW": 0.39, "RPBE": 0.33, "range": "0.14 eV, 35% of their mean size (0.08 eV without RPBE)", "signs": "agree"}, "rates": {"about": "By transition-state theory, at kT/h over the highest in free energy of the top and the two sides, with no tunnelling, diffusion or count of equivalent paths. Where two fragments meet, a constant is per site, and is to be multiplied by both coverages. The adsorbate's atoms vibrate harmonically on a rigid slab, with imaginary modes and those under 50 cm⁻¹ raised to that, which understates the entropy of what is loosely bound.", "°C": [200, 300, 400], "forward": {"rev-vdW-DF2_zero_point_change_to_the_top_eV": -0.03, "rev-vdW-DF2_prefactor_over_the_top_at_300_°C_per_s": "6.8e+12", "log10_rate_constant_per_s": {"rev-vdW-DF2": [6.4, 7.6, 8.4], "r²SCAN+rVV10": [5.4, 6.7, 7.6], "optB88-vdW": [6.4, 7.6, 8.4], "RPBE": [6.5, 7.7, 8.5], "range": [1.1, 1.0, 0.9], "range_without_RPBE": [1.0, 0.9, 0.8]}}, "backward": {"rev-vdW-DF2_zero_point_change_to_the_top_eV": -0.02, "rev-vdW-DF2_prefactor_over_the_top_at_300_°C_per_s": "2.8e+12", "log10_rate_constant_per_s": {"rev-vdW-DF2": [10.1, 10.5, 10.8], "r²SCAN+rVV10": [9.9, 10.3, 10.7], "optB88-vdW": [10.1, 10.5, 10.8], "RPBE": [9.6, 10.1, 10.5], "range": [0.5, 0.4, 0.3], "range_without_RPBE": [0.2, 0.2, 0.1]}}, "from_the_gas": {"about": "Of an ideal gas that is trapped at every collision, and then either leaves or takes this step, on 15 sites a nm².", "collisions_per_site_and_s_at_10_Pa": [9300.0, 8400.0, 7800.0], "log10_chance_per_collision": {"rev-vdW-DF2": [0.0, 0.0, -0.1], "r²SCAN+rVV10": [0.0, 0.0, 0.0], "optB88-vdW": [0.0, 0.0, -0.1], "RPBE": [-5.6, -5.3, -5.2], "range": [5.6, 5.3, 5.2], "range_without_RPBE": [0.0, 0.0, 0.1]}}}, "in_rev-vdW-DF2": {"apart": {"Al(CH3)2F*": "Al to 4 Al and 1 Ti; C to 1 Al; F to 1 Al", "Al(CH3)2*": "Al to 4 Al and 1 Ti", "F*": "F to 2 Al"}, "along_the_path": {"before": {"eV_against_the_top_on_the_structures_mesh": -0.11, "parting_Al1–F10_Å": 2.7, "bonded": "Al to 4 Al and 1 Ti; F to 2 Al"}, "top": {"eV_against_the_top_on_the_structures_mesh": 0.0, "parting_Al1–F10_Å": 2.95, "bonded": "Al to 3 Al and 1 Ti; F to 2 Al"}, "after": {"eV_against_the_top_on_the_structures_mesh": -0.23, "parting_Al1–F10_Å": 2.8, "bonded": "Al to 4 Al and 1 Ti; C to 1 Al; F to 2 Al"}}, "at_the_top": {"bonds_to_the_slab_Å": {"Al1–Al(s)": [2.77, 2.85, 3.11], "Al1–Ti(s)": [2.79], "F10–Al(s)": [1.91, 1.93]}, "own_bonds_Å": {"Al1–C2": 2.04, "Al1–C6": 1.99}, "bader_charge_e": -1.19, "bader_charges_e": {"Al1": 1.31, "C2": -0.74, "C6": -0.69, "F10": -1.0}, "work_function_eV": {"clean": 4.3, "with_it": 4.38}, "d_band_centre_of_the_bonded_atoms_when_clean_eV": 1.23, "largest_move_of_a_slab_atom_Å": 0.12, "wavenumbers_cm-1": "67i 49 69 76 128 131 134 157 190 199 233 346 509 525 564 607 609 693 1162 1177 1376 1380 1387 1398 2891 2905 2950 2978 2981 2983", "structure_Å": "Al1 0.00 0.00 1.50; C2 1.46 0.88 2.62; H3 2.02 0.01 3.03; H4 0.92 1.36 3.46; H5 2.24 1.59 2.31; C6 -1.36 -0.50 2.86; H7 -2.27 -0.99 2.46; H8 -0.91 -1.18 3.60; H9 -1.70 0.40 3.41; F10 -0.05 -2.94 1.34; Ti(s) -0.02 -0.27 -1.28; Al(s) 1.37 1.89 0.01; Al(s) 1.33 -2.44 0.09; Al(s) -1.42 1.92 -0.05; Al(s) -1.41 -2.47 0.07"}}, "notes": ["Past the top further bonds part, to give Al(CH3)* + CH3* + F*, so the path doesn't end at the equation's products, and any backward rate follows only from detailed balance.", "No barrier was sought between the gas and its adsorbed state."], "run_times": ["a search for a fragment's poses with the learned potential PET-MAD (94 atoms): 499 s on 16 vCPUs (AMD EPYC).", "a search for a step's saddles with the learned potential PET-MAD (94 atoms): 1,713 s on 16 vCPUs (AMD EPYC).", "rev-vdW-DF2 search for a saddle and its ends in our DFT code, with the learned potential PET-MAD choosing the steps, 3 runs (94 atoms): 468 to 1,762 s each on 16 vCPUs (AMD EPYC, Intel Xeon).", "rev-vdW-DF2 relaxation of a slab in our DFT code (84 atoms): 22 s on 16 vCPUs (AMD EPYC).", "rev-vdW-DF2 single point on a slab in our DFT code, with a search for lower electronic states, 3 runs (84 to 94 atoms): 16 to 433 s each on 16 vCPUs (AMD EPYC, Intel Xeon).", "r²SCAN+rVV10 single point on a slab in our DFT code, with a search for lower electronic states, 2 runs (84 to 94 atoms): 87 to 164 s each on 16 vCPUs (AMD EPYC).", "optB88-vdW single point on a slab in our DFT code, with a search for lower electronic states, 2 runs (84 to 94 atoms): 23 to 94 s each on 16 vCPUs (AMD EPYC, Intel Xeon).", "RPBE single point on a slab in our DFT code, with a search for lower electronic states, 2 runs (84 to 94 atoms): 21 to 37 s each on 16 vCPUs (AMD EPYC).", "searches for saddles and their ends with a learned potential, and not DFT (94 atoms): 7 s on one shared H100.", "rev-vdW-DF2 force constants of an adsorbate by finite differences in our DFT code, 2 runs (94 atoms): 326 to 384 s each on 16 vCPUs (AMD EPYC)."]}